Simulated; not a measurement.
{"formula": "C26H18F8N4O8", "space_group": "P-1", "property": "effective masses", "method": {"name": "r²SCAN+rVV10 without spin–orbit coupling or phonons, as the bare bands' conductivity masses, averaged over each edge's carriers at 300 K", "program": "The DFT code and BoltzTraP2 26.3.1"}, "notes": ["A carrier's mass is the harmonic mean over directions.", "The distance to the next band is the least at one k-point, among the states within 0.1 eV of the edge.", "A density-of-states mass gives the effective density of states at 300 K, and can lie under the conductivity mass where a band isn't parabolic.", "Values are capped at 50 mₑ. A heavier mass is only rough, and the interpolation's noise can make it far too light.", "Coordinates of k are in the reciprocal axes of the conventional cell.", "The remaining notes are on the crystal's structure and ground state.", "In a crystal of molecules, the gap in r²SCAN+rVV10 was typically 35 to 45% narrower than by G₀W₀ in our tests."], "values": {"electron_mass_mₑ": 7.2, "electron_masses_by_direction_mₑ": {"at 17° from b": 3.8, "at 18° from a": 6.6, "normal to the ab plane": "over 50"}, "electron_density_of_states_mass_mₑ": 7.2, "effective_density_of_conduction_states_at_300_K_per_cm3": 4.9e+20, "conduction_bottom_at": "zone-boundary point k = (0, 0.5, −0.5)", "distance_to_the_next_conduction_band_eV": 0.08, "hole_mass_mₑ": 14, "hole_masses_by_direction_mₑ": {"along a": 4.8, "at 6° from the normal to the ab plane": "over 50", "at 4° from the normal to the ac plane": "over 50"}, "hole_density_of_states_mass_mₑ": 12, "effective_density_of_valence_states_at_300_K_per_cm3": 1e+21, "valence_top_at": "zone-boundary point k = (0, 0.5, −0.5)", "distance_to_the_next_valence_band_eV": 0.13}, "structure": {"cell": {"a": 6.944, "b": 9.612, "c": 9.495, "alpha": 92.73, "beta": 109.34, "gamma": 89.24}, "sites": [["C", "2i", 0.0346, 0.3023, 0.4776], ["C", "2i", 0.0718, 0.5613, 0.5085], ["C", "2i", 0.1646, 0.8894, 0.4574], ["C", "2i", 0.1912, 0.8743, 0.6947], ["C", "2i", 0.1981, 0.3541, 0.9729], ["C", "2i", 0.2196, 0.4973, 0.9724], ["C", "2i", 0.2389, 0.1309, 0.1146], ["C", "2i", 0.2723, 0.2833, 0.1046], ["C", "2i", 0.2867, 0.9949, 0.5376], ["C", "2i", 0.318, 0.5777, 0.1013], ["C", "2i", 0.3472, 0.7337, 0.1011], ["C", "2i", 0.3712, 0.3635, 0.2341], ["C", "2i", 0.3929, 0.5064, 0.2327], ["H", "2i", 0.0997, 0.3035, 0.3877], ["H", "2i", 0.1256, 0.5623, 0.4125], ["H", "2i", 0.1579, 0.2819, 0.5811], ["H", "2i", 0.1123, 0.8636, 0.3392], ["H", "2i", 0.1686, 0.8399, 0.7947], ["H", "2i", 0.2057, 0.5511, 0.6077], ["H", "2i", 0.2347, 0.949, 0.0169], ["H", "2i", 0.3595, 0.0779, 0.502], ["H", "2i", 0.3803, 0.0553, 0.7674], ["O", "2i", 0.2016, 0.0873, 0.2212], ["O", "2i", 0.2001, 0.7993, 0.0141], ["O", "2i", 0.2576, 0.0544, 0.0023], ["O", "2i", 0.4879, 0.2178, 0.8144], ["N", "2i", 0.106, 0.8162, 0.5578], ["N", "2i", 0.3018, 0.9828, 0.6841], ["F", "2i", 0.0959, 0.2878, 0.8437], ["F", "2i", 0.142, 0.5568, 0.8406], ["F", "2i", 0.4507, 0.3032, 0.3649], ["F", "2i", 0.4832, 0.5753, 0.363]], "relaxed_in": "r²SCAN+rVV10", "starting_structure": "a measured one from the Crystallography Open Database"}, "ground_state": {"method": "r²SCAN+rVV10", "program": "dft", "energy_above_hull_meV_per_atom": 287, "magnetic_order": "none"}, "notes_on_the_results": {"notes": ["Electrons, whose edge lies at the zone-boundary point k = (0, 0.5, −0.5): 3.77 mₑ at 17° from b, 6.60 at 18° from a and 450 normal to the ab plane, with a harmonic mean of 7.17. Their density-of-states mass, with all bands and valleys, is 7.21 mₑ. At the edge's own wavevector, the next band lies 0.31 eV higher. Among the states within 0.1 eV of the edge, that vertical distance falls to about 0.08 eV.", "Holes, whose edge lies at the zone-boundary point k = (0, 0.5, −0.5): 4.84 mₑ along a, 1000 at 6° from the normal to the ab plane and 3800 at 4° from the normal to the ac plane, with a harmonic mean of 14.4. Their density-of-states mass, with all bands and valleys, is 11.7 mₑ. At the edge's own wavevector, the next band lies 0.18 eV lower. Among the states within 0.1 eV of the edge, that vertical distance falls to about 0.13 eV.", "The remaining notes are on the crystal's structure and ground state.", "Its volume ends 7% smaller than in the measured structure from which it began. The calculation leaves out thermal and zero-point expansion."], "on_the_method": {"known_error": "We have no test on crystals of molecules or on bands as narrow as its electrons' and holes', whose masses depend strongly on the functional, and whose real carriers often hop as small polarons."}}, "run_times": {"this_property": ["r²SCAN+rVV10 single point with band energies, 6 runs (64 atoms, 24 k-points): from 14 s (bands at 7 k-points) to 1.7 min (bands at 320 k-points) on 16 vCPUs (Intel Xeon), summing to 5.8 min.", "BoltzTraP2, band interpolation and Boltzmann transport (64 atoms, 8 bands, 315 irreducible k-points): 6 s on 4 vCPUs (AMD EPYC).", "Together these used 93 vCPU-minutes."]}}